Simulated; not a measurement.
{"formula": "LaYH2Cl4", "space_group": "P-6m2", "property": "effective masses", "method": {"name": "r²SCAN+rVV10 without spin–orbit coupling or phonons, as the bare bands' conductivity masses, averaged over each edge's carriers at 300 K", "program": "The DFT code and BoltzTraP2 26.3.1"}, "notes": ["A carrier's mass is the harmonic mean over directions.", "The distance to the next band is the least at one k-point, among the states within 0.1 eV of the edge.", "A density-of-states mass gives the effective density of states at 300 K, and can lie under the conductivity mass where a band isn't parabolic.", "Values are capped at 50 mₑ. A heavier mass is only rough, and the interpolation's noise can make it far too light.", "Coordinates of k are in the reciprocal axes of the conventional cell.", "The remaining notes are on the crystal's structure and ground state.", "The gap of a halide in r²SCAN+rVV10 is typically 25 to 35% too narrow, by our tests."], "caution": "Some of these results are doubtful; see the notes after them.", "structure": {"cell": {"a": 3.884, "c": 12.918}, "sites": [["La", "1a", 0, 0, 0], ["Y", "1b", 0, 0, 0.5], ["H", "1c", "1/3", "2/3", 0], ["H", "1f", "2/3", "1/3", 0.5], ["Cl", "2h", "1/3", "2/3", 0.3682], ["Cl", "2i", "2/3", "1/3", 0.1422]], "relaxed_in": "r²SCAN+rVV10", "starting_structure": "a calculated one from the Open Quantum Materials Database"}, "values": {"electron_mass_mₑ": 5.1, "electron_masses_by_direction_mₑ": {"in the ab plane": 3.4, "along c": "over 50"}, "electron_density_of_states_mass_mₑ": 4.4, "effective_density_of_conduction_states_at_300_K_per_cm3": 2.3e+20, "conduction_bottom_at": "Γ", "distance_to_the_next_conduction_band_eV": 0.14, "hole_mass_mₑ": 4.8, "hole_masses_by_direction_mₑ": {"in the ab plane": 3.3, "along c": "over 50"}, "hole_density_of_states_mass_mₑ": 9.5, "effective_density_of_valence_states_at_300_K_per_cm3": 7.4e+20, "valence_top_at": "near k = (0.09, 0.03, 0.5)", "distance_to_the_next_valence_band_eV": 0.6}, "ground_state": {"method": "r²SCAN+rVV10", "program": "dft", "energy_above_hull_meV_per_atom": 44, "magnetic_order": "none"}, "notes_on_the_results": {"notes": ["Electrons, whose edge lies at Γ: 3.42 mₑ in the ab plane and 110 along c, with a harmonic mean of 5.05. Their density-of-states mass, with all bands and valleys, is 4.43 mₑ. At the edge's own wavevector, the next band lies 0.26 eV higher. Among the states within 0.1 eV of the edge, that vertical distance falls to about 0.14 eV.", "Holes, whose edge lies at a point near k = (0.09, 0.03, 0.5): 3.27 mₑ in the ab plane and 150 along c, with a harmonic mean of 4.85. Their density-of-states mass, with all bands and valleys, is 9.51 mₑ. At the edge's own wavevector, the next band lies 0.67 eV lower. Among the states within 0.1 eV of the edge, that vertical distance falls to about 0.60 eV."], "on_the_method": {"known_error": "We have no test on bands as narrow as its electrons' and holes', whose masses depend strongly on the functional, and whose real carriers often hop as small polarons."}}, "run_times": {"this_property": ["r²SCAN+rVV10 single point with band energies, 3 runs (8 atoms, 72 k-points): from 5 s (bands at 1 k-point) to 14 s (bands at 48 k-points) on 4 vCPUs (Intel Xeon), summing to 29 s.", "r²SCAN+rVV10 single point with band energies, 2 runs (8 atoms, 72 k-points, bands at 320 k-points): 8 to 13 s each on 16 vCPUs.", "BoltzTraP2, band interpolation and Boltzmann transport (8 atoms, 7 bands, 96 irreducible k-points): 5 s on 4 vCPUs (Intel Xeon).", "Together these used 7.9 vCPU-minutes."]}}